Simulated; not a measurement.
{"step": "Ru(dmpd)2* → Ru(CH3C(CH2)CHC(CH2)CH2)(dmpd)* + H*", "abbreviations": {"dmpd": "2,4-dimethylpentadienyl, C7H11"}, "face": "Ru(10-15)", "about": "Part of a network of reactions for the thermal atomic layer deposition of Ru on itself. The slab was cut from the crystal at rev-vdW-DF2's lattice (a = 2.711, c = 4.276 Å), and is 7.2 Å thick, with its lowest 50% of atoms held. It has narrow (0001) terraces, between steps of both close-packed sorts. In rev-vdW-DF2's tests of this slab with Cl, CO and an adatom, a finer k-mesh than the energies' moved an energy of adsorption by up to 0.01 eV (0.6%), a wider cell (where the site was the same) by 0.01 eV (0.6%), and more held layers by 0.13 eV (7.0%), where the percentages are of those energies' mean size.", "method": "Plane-wave PAW DFT in our DFT code. rev-vdW-DF2 made the structures and vibrations, from starts that learned potentials proposed, and r²SCAN+rVV10, optB88-vdW and RPBE are single points on those structures. optB88-vdW is close kin to rev-vdW-DF2, so their agreement shows little, and RPBE has no dispersion, so it binds large fragments too weakly. A star marks what is adsorbed. Each fragment is alone in its cell on a clean face, where a film that grows is crowded and rough. Energies are electronic, with no zero-point energy unless they say so. The slab is Ru100, with its lowest 50 atoms held, in a cell of 1.69 nm² by 25 Å, with a dipole correction. Its k-mesh is 2×2 shifted for structures and 2×2 shifted for energies, which are extrapolated from a Gaussian smearing of 0.2 eV. Each energy had a search for lower electronic states. rev-vdW-DF2's also tested for a magnet, and the other methods have spin only where it found one. Wavenumbers are with the slab held still, so by the reduced mass the stretch of a bond to one of its atoms is too low, by up to about half where that atom is much the lighter. Reactants and products are each at their lowest found, and apart, from runs that aren't among those timed here. For a metal complex that any cycle doses, a whole silane, H2, O2, O3 and N2O, that is only among the forms in which it lands from the gas. Free molecules and solids were relaxed in rev-vdW-DF2 too, in cells and meshes of their own, and each method has one cutoff for them and the slab. Atoms count as bonded within 1.22 times the sum of their covalent radii plus 0.1 Å, and hollows of different stacking aren't told apart.", "search": "The learned potential PET-MAD began 18 scans and 40 guesses with the bonds half made, and refined the lowest, which it also tried at 24 other places. Another learned potential climbed from 32 copies of the lowest tops. DFT tried 3 of the lowest paths, and a lower one may exist. Moves between sites and conformers are taken to be faster than the step. One calculator jumped between all these structures, which is the likely cause of any warning on its trajectory's energy.", "known_errors": ["Against 15 barriers of small molecules on Ru, Rh, Ir and NiAl, derived from measurements (three are those of functionals that match molecular beams, one of them RPBE), the mean absolute error was 0.41 eV (46% of the mean size) in rev-vdW-DF2, 0.50 (55%) in r²SCAN+rVV10, 0.35 (39%) in optB88-vdW and 0.16 (18%) in RPBE. On average rev-vdW-DF2 put the 7 from the gas 0.56 eV (77%) too low, the 5 splittings on the surface 0.29 eV (31%) too low and the 3 recombinations 0.28 eV (22%) too high. In rev-vdW-DF2, 29 differences between them of over 0.2 eV (0.87 on average) were 58% off, and 86% had the right sign. So rev-vdW-DF2 missed our pass mark (0.2 eV and 25%, with differences under 50% off and 85% right in sign). RPBE met it. Trends between faces are barely tested. No measured case had a halogen, a precursor or a large ligand, or was on Mo or a silicide.", "In all 26 whole reactions that were checked against tabulated enthalpies (of metal halides, carbonyls and RuO₄), all four methods put the way from the gaseous precursor to the film too far uphill, by a mean 1.6 to 1.9 eV a molecule (47% to 57% of the mean size). Their spread doesn't show this error, and how it's shared among the steps is unknown.", "A random 162 steps were searched again on PET-MAD alone, about three times as hard and from another seed. In rev-vdW-DF2 its top was over 0.1 eV lower (about 14% of a typical barrier) in 24, and that much higher in 11. Only 10 of the lower ones were converged saddles that lead to the products, and those were at most 0.5 eV lower.", "As a test of the program alone, VASP made r²SCAN+rVV10 single points on the same structures for 1099 steps of smaller fragments without spin. Its barriers differed from our DFT code's by a mean 0.004 eV (0.6% of their mean size), and by at most 0.03."], "outcome": "The top is a saddle that was converged on DFT's forces, with a negative curvature along its mode. DFT relaxations from its two sides gave the structures before and after it. Those could stop at 0.05 eV/Å, so either may be a shelf and no true minimum.", "top_above_the_reactants_eV": {"rev-vdW-DF2": 0.75, "r²SCAN+rVV10": 0.79, "optB88-vdW": 0.78, "RPBE": 0.64, "range": "0.15 eV, 20% of their mean size (0.04 eV without RPBE)"}, "top_above_the_free_molecule_eV": {"rev-vdW-DF2": -4.01, "r²SCAN+rVV10": -4.66, "optB88-vdW": -3.72, "RPBE": -0.67, "range": "3.99 eV, 122% of their mean size (0.94 eV without RPBE)", "signs": "agree"}, "reaction_energy_eV": {"rev-vdW-DF2": -1.42, "r²SCAN+rVV10": -1.6, "optB88-vdW": -1.44, "RPBE": -1.55, "range": "0.18 eV, 12% of their mean size (0.18 eV without RPBE)", "signs": "agree"}, "rates": {"about": "By transition-state theory, at kT/h over the highest in free energy of the top and the two sides, with no tunnelling, diffusion or count of equivalent paths. Where two fragments meet, a constant is per site, and is to be multiplied by both coverages. The adsorbate's atoms vibrate harmonically on a rigid slab, with imaginary modes and those under 50 cm⁻¹ raised to that, which understates the entropy of what is loosely bound.", "°C": [200, 300, 400], "forward": {"rev-vdW-DF2_zero_point_change_to_the_top_eV": -0.12, "rev-vdW-DF2_prefactor_over_the_top_at_300_°C_per_s": "2.9e+12", "log10_rate_constant_per_s": {"rev-vdW-DF2": [5.8, 7.0, 7.8], "r²SCAN+rVV10": [5.4, 6.6, 7.5], "optB88-vdW": [5.5, 6.7, 7.6], "RPBE": [7.0, 7.9, 8.6], "range": [1.6, 1.3, 1.1], "range_without_RPBE": [0.4, 0.4, 0.3]}}, "backward": {"rev-vdW-DF2_zero_point_change_to_the_top_eV": -0.02, "rev-vdW-DF2_prefactor_over_the_top_at_300_°C_per_s": "4.2e+12", "log10_rate_constant_per_s": {"rev-vdW-DF2": [-10.3, -6.3, -3.5], "r²SCAN+rVV10": [-12.6, -8.2, -5.1], "optB88-vdW": [-10.8, -6.7, -3.8], "RPBE": [-10.5, -6.4, -3.6], "range": [2.3, 1.9, 1.6], "range_without_RPBE": [2.3, 1.9, 1.6]}}, "from_the_gas": {"about": "Of an ideal gas that is trapped at every collision, and then either leaves or takes this step, on 15 sites a nm².", "collisions_per_site_and_s_at_10_Pa": [4700.0, 4300.0, 4000.0], "log10_chance_per_collision": {"rev-vdW-DF2": [0.0, 0.0, 0.0], "r²SCAN+rVV10": [0.0, 0.0, 0.0], "optB88-vdW": [0.0, 0.0, 0.0], "RPBE": [0.0, 0.0, 0.0], "range": [0.0, 0.0, 0.0], "range_without_RPBE": [0.0, 0.0, 0.0]}}}, "in_rev-vdW-DF2": {"apart": {"Ru(dmpd)2*": "Ru to 5 Ru; C to 1 Ru (×6); H to 1 Ru (×2); C to 2 Ru", "Ru(CH3C(CH2)CHC(CH2)CH2)(dmpd)*": "Ru to 5 Ru; C to 2 Ru (×2); C to 1 Ru (×8)", "H*": "H to 2 Ru"}, "along_the_path": {"before": {"eV_against_the_top_on_the_structures_mesh": -0.39, "parting_C16–H17_Å": 1.1, "bonded": "Ru to 5 Ru; H to 1 Ru (×2); C to 1 Ru (×4); C to 2 Ru (×2)"}, "top": {"eV_against_the_top_on_the_structures_mesh": 0.0, "parting_C16–H17_Å": 1.44, "bonded": "Ru to 5 Ru; C to 1 Ru (×6); H to 1 Ru (×3); C to 2 Ru (×2)"}, "after": {"eV_against_the_top_on_the_structures_mesh": -0.48, "parting_C16–H17_Å": 2.31, "bonded": "Ru to 5 Ru; C to 1 Ru (×7); H to 1 Ru (×2); H to 2 Ru; C to 2 Ru"}}, "at_the_top": {"bonds_to_the_slab_Å": {"Ru1–Ru(s)": [2.65, 2.7, 2.83, 2.89, 2.91], "C2–Ru(s)": [2.42], "H3–Ru(s)": [1.78], "C10–Ru(s)": [2.25], "C12–Ru(s)": [2.37, 2.51], "C13–Ru(s)": [2.1], "C16–Ru(s)": [2.26], "H17–Ru(s)": [1.73], "C20–Ru(s)": [2.09], "H21–Ru(s)": [1.88], "C30–Ru(s)": [2.13], "C31–Ru(s)": [2.29, 2.32]}, "own_bonds_Å": {"Ru1–C2": 2.19, "C2–H3": 1.19, "Ru1–C5": 2.13, "C2–C5": 1.45, "C5–C6": 1.51, "C5–C10": 1.5, "C10–C12": 1.49, "C12–C13": 1.46, "C12–C16": 1.47, "Ru1–C20": 2.44, "C20–H21": 1.19, "Ru1–C23": 2.25, "C20–C23": 1.44, "C23–C24": 1.51, "Ru1–C28": 2.22, "C23–C28": 1.43, "C28–C30": 1.48, "C30–C31": 1.47, "C30–C34": 1.52}, "bader_charge_e": -0.87, "bader_charges_e": {"Ru1": 0.42, "C2": -0.23, "C5": -0.07, "C6": 0.03, "C10": -0.14, "C12": -0.09, "C13": -0.17, "C16": -0.12, "C20": -0.26, "C23": -0.06, "C24": 0.04, "C28": -0.1, "C30": -0.07, "C31": -0.26, "C34": 0.03}, "work_function_eV": {"clean": 4.87, "with_it": 3.85}, "d_band_centre_of_the_bonded_atoms_when_clean_eV": -1.43, "largest_move_of_a_slab_atom_Å": 0.19, "wavenumbers_cm-1": "829i 67 75 82 100 104 109 146 150 163 168 178 202 214 220 222 246 259 277 304 318 329 336 345 365 368 385 394 399 451 458 464 470 518 528 548 552 617 623 651 666 678 767 781 833 838 868 868 903 906 925 948 958 962 965 977 982 999 1005 1008 1036 1064 1093 1112 1133 1158 1200 1207 1210 1246 1248 1268 1293 1335 1347 1350 1358 1371 1375 1399 1407 1411 1419 1422 1425 1441 1452 1456 1521 1700 1981 2144 2883 2885 2901 2930 2937 2950 2960 2966 2976 2982 2982 2985 3003 3005 3016 3035 3046 3067 3069", "structure_Å": "Ru1 0.00 0.00 0.95; C2 -1.92 0.99 1.33; H3 -3.07 1.00 1.06; H4 -1.76 1.98 1.79; C5 -1.72 -0.16 2.20; C6 -1.90 0.01 3.69; H7 -1.64 -0.90 4.25; H8 -2.97 0.20 3.89; H9 -1.36 0.87 4.12; C10 -2.00 -1.53 1.66; H11 -1.22 -2.23 1.99; C12 -3.33 -2.15 1.93; C13 -4.50 -1.30 2.10; H14 -5.40 -1.80 2.48; H15 -4.34 -0.32 2.55; C16 -3.33 -3.57 2.32; H17 -2.89 -4.60 1.43; H18 -4.30 -3.95 2.67; H19 -2.51 -3.83 2.99; C20 2.09 -0.96 1.76; H21 3.17 -0.49 1.65; H22 2.18 -2.04 1.93; C23 1.30 -0.29 2.76; C24 0.99 -1.10 4.00; H25 1.94 -1.36 4.48; H26 0.48 -2.05 3.77; H27 0.40 -0.54 4.73; C28 0.96 1.09 2.63; H29 0.24 1.44 3.38; C30 1.75 2.19 2.03; C31 0.95 3.39 1.76; H32 -0.07 3.37 2.17; H33 1.48 4.33 1.95; C34 3.18 2.38 2.50; H35 3.79 1.47 2.37; H36 3.19 2.63 3.58; H37 3.67 3.19 1.95; Ru(s) -0.64 0.98 -1.48; Ru(s) 0.63 -1.44 -1.47; Ru(s) -1.95 -1.35 -0.59; Ru(s) 1.35 2.05 -0.06; Ru(s) 2.67 -0.34 -0.15; Ru(s) -3.21 1.06 -0.72; Ru(s) -4.62 -1.17 0.01; Ru(s) -3.22 -3.60 0.06; Ru(s) 0.12 4.45 -0.12"}}, "notes": ["Whatever has over nine atoms other than H is in a wider cell than the rest. Each energy is taken against its own cell's clean slab."], "run_times": ["a search for a fragment's poses with the learned potential PET-MAD (137 atoms): 2,494 s on 16 vCPUs (Intel Xeon).", "a search for a step's saddles with the learned potential PET-MAD (137 atoms): 2,160 s on 16 vCPUs (Intel Xeon).", "rev-vdW-DF2 search for a saddle and its ends in our DFT code, with the learned potential PET-MAD choosing the steps, 2 runs (137 atoms): 1,824 to 5,622 s each on 16 vCPUs (AMD EPYC, Intel Xeon).", "rev-vdW-DF2 relaxation of a slab in our DFT code (100 atoms): 60 s on 16 vCPUs (AMD EPYC).", "rev-vdW-DF2 single point on a slab in our DFT code, with a search for lower electronic states, 3 runs (100 to 137 atoms): 44 to 722 s each on 16 vCPUs (AMD EPYC).", "r²SCAN+rVV10 single point on a slab in our DFT code, with a search for lower electronic states, 2 runs (100 to 137 atoms): 226 to 386 s each on 16 vCPUs (AMD EPYC).", "optB88-vdW single point on a slab in our DFT code, with a search for lower electronic states, 2 runs (100 to 137 atoms): 54 to 73 s each on 16 vCPUs (AMD EPYC).", "RPBE single point on a slab in our DFT code, with a search for lower electronic states, 2 runs (100 to 137 atoms): 59 to 98 s each on 16 vCPUs (AMD EPYC, Intel Xeon).", "searches for saddles and their ends with a learned potential, and not DFT (137 atoms): 21 s on one shared H100.", "rev-vdW-DF2 force constants of an adsorbate by finite differences in our DFT code, 7 runs (137 atoms): 1,088 to 4,104 s each on 16 vCPUs (AMD EPYC, Intel Xeon)."]}